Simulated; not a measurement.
{"formula": "Cr2O3", "space_group": "R-3c", "property": "the electronic and static permittivities, Born charges and optical vibrations at Γ", "method": {"name": "the dielectric response, starting from the crystal as relaxed in r²SCAN", "program": "our DFT code", "run_in": "PBEsol+U", "as_run": ["Perturbation theory here doesn't take r²SCAN with spin, so the crystal was relaxed again in PBEsol+U, with a U of 2.8 eV on Cr. Its cell is then 0.2% larger, and its gap on the k-mesh is 2.66 eV."], "in_general": "Perturbation theory gives the electronic permittivity and Born charges, without dispersion corrections. Where it can't take the ground state's functional, the crystal is relaxed in another. Harmonic vibrations give the ions' part. Against measurements, r²SCAN's electronic permittivity was typically 5% off (HSE06's 2%), at worst 31% high or 66% low, and the top frequency 3%. Across 120 crystals, r²SCAN's static permittivity was typically 4% off below 20, and 21% above. Our DFT code gives the electrons' response and force constants. A repeat uses VASP. Our own scripts take slopes where VASP gives only forces or Berry phases, impose symmetry and sum rules, find the modes, and apply Gonze and Lee's formulas.", "caveats": ["In our tests on other crystals, without a U, PBEsol's electronic permittivity was typically 10% above measurement, and more at narrow gaps."]}, "notes": ["Our DFT code calculated the response to a field and the vibrations at Γ by perturbation theory in PBEsol+U, for the relaxed crystal, in its magnetic order."], "values": {"electronic_permittivity": 6.67, "static_permittivity": 11.2, "refractive_index": 2.582, "birefringence": 0.07, "lowest_optical_vibration_at_Γ_in_cm⁻¹": 257, "highest_vibration_at_Γ_without_the_longitudinal_shift_in_cm⁻¹": 658, "highest_vibration_at_Γ_with_the_longitudinal_shift_in_cm⁻¹": 710}, "structure": {"cell": {"a": 4.944, "c": 13.642}, "sites": [["Cr", "12c", 0, 0, 0.1531], ["O", "18e", 0.3075, 0, 0.25]], "relaxed_in": "r²SCAN", "starting_structure": "a measured one from the Crystallography Open Database"}, "notes_on_the_results": {"notes": ["Perturbation theory here doesn't take r²SCAN with spin, so the crystal was relaxed again in PBEsol+U, with a U of 2.8 eV on Cr. Its cell is then 0.2% larger, and its gap on the k-mesh is 2.66 eV. In our tests on other crystals, without a U, PBEsol's electronic permittivity was typically 10% above measurement, and more at narrow gaps.", "Electronic permittivity ε∞, with the ions held: 6.55 in the plane of a and b and 6.91 along c, with a mean of 6.67. Well below the gap and above the vibrations, the mean gives a refractive index of 2.582, and the birefringence is 0.070, with the higher index for a field along c.", "Born charges in e, as means over directions: Cr +3.06, O −2.04 (principal values −2.81, −2.34 and −0.97).", "Static permittivity, with the ions free and the cell held: 10.6 in the plane of a and b and 12.4 along c, with a mean of 11.2. Of the 4.51 that the ions add to the mean, 2.01 comes from the vibration at 532 cm⁻¹ (kinetic energy 80% O and 20% Cr), 1.51 from that at 530 cm⁻¹ (82% O and 18% Cr) and 0.64 from that at 609 cm⁻¹ (89% O and 11% Cr). The lowest vibration that adds 0.1 or more is at 403 cm⁻¹ (87% O and 13% Cr), and adds 0.33. The polar vibrations' mean frequency, weighted by what each adds and taken over inverse squares, is 525 cm⁻¹.", "Optical vibrations at Γ, without the longitudinal shift, run from 257 to 658 cm⁻¹, and number 27. The lowest one's kinetic energy is 94% Cr, and the highest one's 100% O. With the field that a long polar wave brings, the highest frequency in any direction is 710 cm⁻¹, and that vibration's kinetic energy is 72% O and 28% Cr."]}, "run_times": {"this_calculation": ["Our DFT code, PBEsol+U single point, 2 runs (10 atoms, spin-polarised): 9 s (100 k-points) and 82 s (432 k-points) on 4 vCPUs (Intel Xeon).", "Our DFT code, PBEsol+U relaxation (10 atoms, 100 k-points, spin-polarised, 7 steps): 3.0 min on 4 vCPUs (Intel Xeon).", "Our DFT code, PBEsol+U single point with band energies, 3 runs (10 atoms, 432 k-points, spin-polarised): from 25 s (bands at 41 k-points) to 35 s (bands at 92 k-points) on 4 vCPUs (Intel Xeon), summing to 85 s.", "Our DFT code, PBEsol+U DFPT Γ-point phonons, permittivity and Born charges with their ground state (10 atoms, 196 k-points, spin-polarised): 2.3 min on 16 vCPUs (Intel Xeon).", "Together these used 60 vCPU-minutes."]}}